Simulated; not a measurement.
{"formula": "Ir2CuGa2", "space_group": "P4/mbm", "property": "Mössbauer parameters", "of": {"nucleus": "193Ir"}, "method": {"name": "r²SCAN", "program": "dft", "known_error": "These runs use's own PAW data, which differ from the ground state's."}, "notes": ["Spin–orbit coupling is left out, which can move the gradients at and beside Ir. In our tests it moved some heavy elements' by next to nothing, and Bi's in Bi₂Se₃ by over half.", "Where the asymmetry is near 1, the signs and Vzz's axis say little."], "values": {"sites": {"Ir": {"isomer_shift_mm_per_s": -0.51, "quadrupole_splitting_mm_per_s": -2.35, "Vzz_1e21_V_per_m2": -13.7, "asymmetry": 0.84, "Vzz_axis": "along c"}}}, "structure": {"cell": {"a": 7.016, "c": 2.953}, "sites": [["Ir", "4g", 0.148, 0.648, 0], ["Cu", "2a", 0, 0, 0], ["Ga", "4h", 0.3484, 0.8484, 0.5]], "relaxed_in": "r²SCAN", "starting_structure": "a calculated one from the Alexandria database"}, "ground_state": {"method": "r²SCAN", "program": "dft", "energy_above_hull_meV_per_atom": 109, "magnetic_order": "none"}, "notes_on_the_results": {"notes": ["The parameters are for atoms at rest. Velocities are for the γ ray of 73 keV. The splitting has the sign of eQVzz, for the ground level's tabulated quadrupole moment Q of +751 mb (Stone, IAEA, INDC(NDS)-0833, 2021).", "By Löwdin's projections in the DFT code, Ir's d orbitals hold 8.19 electrons, and dxy + dx²−y² − (dxz + dyz)/2 − dz² is +0.18, with z along the axis of Vzz. These counts move charge from anions to cations, so they compare only between sites with like neighbours, and to about 0.03 electron. A positive imbalance makes Vzz more positive, but uneven p orbitals, which aren't counted, often outweigh it.", "The isomer shift is against Ir metal, from the density at the nucleus by a straight line that is fitted to the measured shifts of 7 sites. So few sites make the known error itself unsure, and five of them are complex ions, which we calculated in salts of our own choice."]}, "run_times": {"this_property": ["r²SCAN single point with electric field gradients (10 atoms, 2,754 k-points): 2.1 min on 4 vCPUs (Intel Xeon).", "r²SCAN single point with electric field gradients on a coarser k-mesh as a check (10 atoms, 1,274 k-points): 48 s on 4 vCPUs (Intel Xeon).", "r²SCAN single point (10 atoms, 600 k-points): 35 s on 4 vCPUs (AMD EPYC).", "Together these used 14 vCPU-minutes."]}}